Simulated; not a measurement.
{"formula": "PrAlO3", "space_group": "R-3c", "property": "elastic stiffness", "method": {"name": "r²SCAN, from the stresses under strains of about 1% with the atoms relaxed, at 0 K", "program": "our DFT code", "known_error": "In our tests of r²SCAN on semiconductors and insulators without moments, the bulk modulus was typically 6% from the measured one (167 crystals), and the shear modulus 4%, mostly too high (57)."}, "notes": ["The constants are the independent ones, in Voigt's notation, with x along a and y in the plane of a and b.", "The first three moduli are a polycrystal's, as Hill's means of Reuss's and Voigt's bounds, and they give the sound speeds and the Debye temperature. The hydrostatic bulk modulus is a single crystal's, in the limit of zero pressure. The minimum conductivity is Cahill's estimate of what vibrations alone would carry in the same solid fully disordered, at high temperature, and isn't the crystal's.", "An elastically stable crystal can still have unstable vibrations.", "With 4f held in the core, any softening from those electrons' order or their response to a strain is left out. In our tests on 19 such crystals of trivalent lanthanides, eight of them elements, the bulk modulus was typically 4% from the measured one.", "The remaining notes are on the crystal's structure and ground state.", "Pr is calculated as trivalent, with its 4f electrons held in the core, so their moment and levels are left out. Its PAW file is pslibrary's, regenerated with an added f projector that was set by agreement with VASP.", "Pr's filled 4f level can really lie above the anions' bands, and narrow the gap greatly.", "The gap in r²SCAN is usually too narrow, unless a real 4f level lies inside it."], "structure": {"cell": {"a": 5.353, "c": 12.995}, "sites": [["Pr", "6a", 0, 0, 0.25], ["Al", "6b", 0, 0, 0], ["O", "18e", 0.4585, 0, 0.25]], "relaxed_in": "r²SCAN", "starting_structure": "a calculated one from the Materials Project"}, "values": {"bulk_modulus_GPa": 206, "shear_modulus_GPa": 125, "young_modulus_GPa": 311, "poisson_ratio": 0.25, "elastically_stable": true, "elastic_constants_GPa": {"C11": 373, "C12": 138, "C13": 99.2, "C33": 432, "C44": 129, "C14": 38.3}, "density_g_per_cm3": 6.67, "hydrostatic_bulk_modulus_GPa": 206, "bulk_modulus_bounds_GPa": [206, 206], "shear_modulus_bounds_GPa": [118, 131], "universal_anisotropy_index": 0.53, "bulk_over_shear_modulus": 1.65, "young_moduli_along_x_y_z_GPa": [291, 291, 393], "linear_compressibilities_along_x_y_z_per_TPa": [1.65, 1.65, 1.56], "longitudinal_sound_speed_km_per_s": 7.47, "transverse_sound_speed_km_per_s": 4.32, "mean_sound_speed_km_per_s": 4.8, "debye_temperature_K": 647, "minimum_lattice_thermal_conductivity_W_per_m_K": 1.8}, "ground_state": {"method": "r²SCAN", "program": "our DFT code", "energy_above_hull_meV_per_atom": 0, "magnetic_order_without_4f_moments": "none"}, "run_times": {"this_property": ["Our DFT code, r²SCAN relaxation in a fixed cell for the elastic constants, 4 runs (10 atoms, 6×6×6 k-mesh): from 9 s to 11 s (both of those: 4 steps) on 16 vCPUs (AMD EPYC), summing to 41 s.", "Our DFT code, r²SCAN relaxation in a fixed cell for the elastic constants (10 atoms, 6×6×6 k-mesh, 1 step): 7 s on 4 vCPUs (AMD EPYC).", "Together these used 11 vCPU-minutes."]}}